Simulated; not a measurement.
{"formula": "FeRuRh2Ir4", "space_group": "P4/mmm", "property": "electric field gradients and quadrupole couplings", "method": {"name": "r²SCAN", "program": "dft", "known_error": "These runs use the DFT code's usual PAW data, as the ground state did."}, "notes": ["The gradients are for atoms at rest. Vzz is the tensor's principal value of largest size. A coupling is the size of eQVzz/h, for the isotope's tabulated quadrupole moment Q (Stone, IAEA, INDC(NDS)-0833, 2021). A site's number counts its element's sites in the structure's order.", "Spin–orbit coupling is left out, which can move the gradients at and beside Ir. In our tests it moved some heavy elements' by next to nothing, and Bi's in Bi₂Se₃ by over half.", "The remaining notes are on the crystal's structure and ground state.", "r²SCAN puts the magnetic metals Cr, Fe and Co too low in energy beside many of their compounds, so one that has been made can seem unstable, most of all where that element is among its competing phases.", "r²SCAN can give a metal moments that are too large, or that the real one lacks, and can choose the wrong order."], "caution": "Some of these results are doubtful; see the notes after them.", "values": {"sites": {"Fe": {"Vzz_1e21_V_per_m2": -0.24, "asymmetry": 0.56}, "Ru": {"Vzz_1e21_V_per_m2": -0.98, "asymmetry": 0.31, "isotope": "101Ru", "quadrupole_coupling_size_MHz": 10.8, "highest_NQR_line_MHz": 3.19}, "Rh1": {"Vzz_1e21_V_per_m2": 0.62, "asymmetry": 0.93}, "Rh2": {"Vzz_1e21_V_per_m2": null}, "Ir": {"Vzz_1e21_V_per_m2": -2.81, "asymmetry": 0.56, "Vzz_axis": "at right angles to c", "isotope": "191Ir", "quadrupole_coupling_size_MHz": 55.5, "highest_NQR_line_MHz": 29.2}}}, "structure": {"cell": {"a": 3.798, "c": 7.634}, "sites": [["Fe", "1a", 0, 0, 0], ["Ru", "1c", 0.5, 0.5, 0], ["Rh", "1b", 0, 0, 0.5], ["Rh", "1d", 0.5, 0.5, 0.5], ["Ir", "4i", 0, 0.5, 0.2472]], "relaxed_in": "r²SCAN", "starting_structure": "a calculated one from the Alexandria database"}, "ground_state": {"method": "r²SCAN", "program": "dft", "energy_above_hull_meV_per_atom": 60, "magnetic_order": "antiferromagnetic"}, "notes_on_the_results": {"notes": ["In 10²¹ V/m², Vzz comes out as +0.19 (asymmetry 0.33) at Rh2. That isn't given as a value, since it changes much with the k-points.", "At Ir, a coarser mesh of k-points changes the gradient by 7%.", "By Löwdin's projections in the DFT code, Ir's d orbitals hold 7.89 electrons, and dxy + dx²−y² − (dxz + dyz)/2 − dz² is +0.05, with z along the axis of Vzz. These counts move charge from anions to cations, so they compare only between sites with like neighbours, and to about 0.03 electron. A positive imbalance makes Vzz more positive, but uneven p orbitals, which aren't counted, often outweigh it.", "The gradient at Ir is less sure than the known error says.", "At Fe, Ru and Rh1, a coarser mesh of k-points may change the gradient by up to a quarter, or by 0.04 × 10²¹ V/m² where it is small.", "The gradients are those of the magnetic state, whose order, uneven filling of the orbitals or slight distortion can give a site a gradient or an asymmetry that the structure's symmetry forbids. Where it makes a site's atoms differ, the largest is given. Vzz runs from −2.81 to −2.57 at Ir. An NQR line leaves out the hyperfine field of that order, which would split it.", "Where the asymmetry is near 1, Vzz's sign and axis say little."]}, "run_times": {"this_property": ["r²SCAN single point with electric field gradients (16 atoms, 882 k-points, spin-polarised): 1.7 min on 16 vCPUs (Intel Xeon).", "r²SCAN single point with electric field gradients on a coarser k-mesh as a check (16 atoms, 400 k-points, spin-polarised): 1.8 min on 16 vCPUs (Intel Xeon).", "r²SCAN single point (16 atoms, 400 k-points, spin-polarised): 67 s on 16 vCPUs (AMD EPYC).", "Together these used 74 vCPU-minutes."]}}